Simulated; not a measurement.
{"formula": "C2H10N2O6P2Zn2", "space_group": "P2_1/c", "property": "spin–orbit splittings at the band edges", "method": {"name": "r²SCAN with spin–orbit coupling", "program": "dft", "known_error": "In our tests on 11 semiconductors with no atom heavier than tellurium, r²SCAN's split-off energies were typically 5% under the measured ones (in Carrier and Wei, arXiv:cond-mat/0403409), while its gaps are usually too narrow, and its spin splittings have had only one test against measurement (Sakano et al., arXiv:1205.3005)."}, "notes": ["The bands, and so the gap, were made self-consistent with spin–orbit coupling, with no atom moved.", "The crystal has an inversion, which with time reversal keeps every level twofold, so no band's spins are split.", "Coordinates of k are in the reciprocal axes of the conventional cell.", "The remaining notes are on the crystal's structure and ground state.", "The gap in r²SCAN+rVV10 is typically 20 to 30% too narrow, by our tests."], "structure": {"cell": {"a": 5.862, "b": 10.889, "c": 8.49, "beta": 118.88}, "sites": [["N", "4e", 0.1849, 0.1095, 0.4292], ["H", "4e", 0.0888, 0.1873, 0.4328], ["H", "4e", 0.1505, -0.0002, 0.7054], ["H", "4e", 0.141, 0.5818, 0.9278], ["H", "4e", 0.3524, 0.1076, 0.5506], ["H", "4e", 0.3836, 0.6423, 0.463], ["Zn", "4e", 0.276, 0.1203, 0.2317], ["C", "4e", 0.0305, 0.0005, 0.4224], ["P", "4e", 0.3071, 0.6541, 0.5958], ["O", "4e", 0.0101, 0.6658, 0.4998], ["O", "4e", 0.4042, 0.5404, 0.7151], ["O", "4e", 0.433, 0.7304, 0.2047]], "relaxed_in": "r²SCAN+rVV10", "starting_structure": "a measured one from the Crystallography Open Database"}, "values": {"r²SCAN_gap_without_the_coupling_eV": 5.85, "r²SCAN_gap_with_the_coupling_eV": 5.84, "valence_top_at": "Γ", "conduction_bottom_at": "near k = (0.25, 0, −0.38)", "valence_spin_splitting_meV": 0, "valence_spin_splitting_coefficient_α_eV_Å": 0, "conduction_spin_splitting_meV": 0, "conduction_spin_splitting_coefficient_α_eV_Å": 0}, "ground_state": {"method": "r²SCAN+rVV10", "program": "dft", "energy_above_hull_meV_per_atom": 76, "magnetic_order": "none"}, "notes_on_the_results": {"notes": ["Without the coupling, neither edge is a threefold level that lies clear of the other bands, so no split-off energy is given."]}, "run_times": {"this_property": ["r²SCAN single point, 2 runs (48 atoms): 8 s (24 k-points) and 17 s (80 k-points) on 16 vCPUs (AMD EPYC).", "r²SCAN single point with band energies, 2 runs (48 atoms, 24 k-points): 10 s (bands at 17 k-points) and 23 s (bands at 79 k-points) on 16 vCPUs (AMD EPYC).", "r²SCAN+SOC single point with band energies (48 atoms, 24 k-points, with a search for the band edges over many further k-points): 30 s on 16 vCPUs (AMD EPYC).", "Together these used 23 vCPU-minutes."]}}